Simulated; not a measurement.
{"formula": "Na4LiReO6", "space_group": "C2/m", "property": "spin–orbit splittings at the band edges", "method": {"name": "r²SCAN with spin–orbit coupling", "program": "dft", "known_error": "In our tests on 11 semiconductors with no atom heavier than tellurium, r²SCAN's split-off energies were typically 5% under the measured ones (in Carrier and Wei, arXiv:cond-mat/0403409), while its gaps are usually too narrow, and its spin splittings have had only one test against measurement (Sakano et al., arXiv:1205.3005)."}, "notes": ["The bands, and so the gap, were made self-consistent with spin–orbit coupling, with no atom moved.", "The crystal has an inversion, which with time reversal keeps every level twofold, so no band's spins are split.", "Coordinates of k are in the reciprocal axes of the conventional cell.", "The remaining notes are on the crystal's structure and ground state.", "The gap in r²SCAN is typically 20 to 30% too narrow, by our tests."], "values": {"r²SCAN_gap_without_the_coupling_eV": 2.58, "r²SCAN_gap_with_the_coupling_eV": 2.5, "valence_top_at": "near k = (0.46, 0, −0.52)", "conduction_bottom_at": "zone-boundary point k = (0.5, 0.5, −0.5)", "valence_spin_splitting_meV": 0, "valence_spin_splitting_coefficient_α_eV_Å": 0, "conduction_spin_splitting_meV": 0, "conduction_spin_splitting_coefficient_α_eV_Å": 0}, "structure": {"cell": {"a": 5.62, "b": 9.626, "c": 5.554, "beta": 115.5}, "sites": [["Na", "4g", 0, 0.3227, 0], ["Na", "4h", 0, 0.1668, 0.5], ["Li", "2a", 0, 0, 0], ["Re", "2d", 0, 0.5, 0.5], ["O", "4i", 0.3058, 0, 0.6999], ["O", "8j", 0.2284, 0.3626, 0.7301]], "relaxed_in": "r²SCAN", "starting_structure": "a calculated one from the Open Quantum Materials Database"}, "ground_state": {"method": "r²SCAN", "program": "dft", "energy_above_hull_meV_per_atom": 14, "magnetic_order": "none"}, "notes_on_the_results": {"notes": ["Without the coupling, neither edge is a threefold level that lies clear of the other bands, so no split-off energy is given."]}, "run_times": {"this_property": ["r²SCAN+SOC single point with band energies (12 atoms, 4×4×4 k-mesh, with a search for the band edges over many further k-points): 10 s on 16 vCPUs (Intel Xeon)."]}}